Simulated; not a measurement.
{"formula": "Sr2PuRuO6", "space_group": "P2_1/c", "property": "band gap", "method": {"name": "HSE06, without phonons or spin–orbit coupling", "program": "dft", "known_error": "We have no test on such magnets, and in our tests on four magnetic dioxides of actinides HSE06 missed the measured gap by 0.3 eV on average."}, "notes": ["The least direct gap is taken within one spin.", "HSE06's band edges were sought on its k-mesh, at points where the ground state's bands lie at or near their edges, and where its own levels pointed to a narrower gap. So a place that symmetry doesn't fix is usually taken from those bands, and is only rough.", "HSE06 with spin–orbit coupling isn't set up here for magnets.", "Spin–orbit coupling, which is left out, splits a partly filled f shell, and may change this gap markedly.", "Coordinates of k are in the reciprocal axes of the conventional cell.", "The remaining notes are on the crystal's structure and ground state.", "A partly filled 5f shell has several states in r²SCAN, and a calculation can end in one that is up to 0.1 eV per atom above the lowest, with another gap and another ranking of the magnetic orders.", "r²SCAN puts the filled 5f levels of plutonium too high and the empty ones too low, which can close a gap, and then makes its magnetic order unreliable.", "Without a U, r²SCAN can turn an insulating oxide or halide with moments into a metal.", "The magnetic orders were compared without spin–orbit coupling, which is strong on Ru, and can change which is lowest.", "r²SCAN can give a metal moments that are too large, or that the real one lacks, and can choose the wrong order."], "caution": "Some of these results are doubtful; see the notes after them.", "structure": {"cell": {"a": 5.789, "b": 5.869, "c": 9.977, "beta": 125.21}, "sites": [["Sr", "4e", 0.2586, 0.0368, 0.7497], ["Pu", "2a", 0, 0, 0], ["Ru", "2d", 0.5, 0, 0.5], ["O", "4e", 0.1897, 0.0206, 0.2656], ["O", "4e", 0.2605, 0.7045, 0.0371], ["O", "4e", 0.3376, 0.2232, 0.0408]], "relaxed_in": "r²SCAN", "starting_structure": "a calculated one from the Alexandria database"}, "values": {"band_gap_eV": 1.32, "gap_type": "indirect", "valence_top_at": "near k = (0.5, 0.42, 0)", "conduction_bottom_at": "Γ", "least_direct_gap_eV": 1.45, "least_direct_gap_at": "zone-boundary point k = (0.5, 0.5, −0.5)", "band_gap_with_spin_orbit_eV": null}, "ground_state": {"method": "r²SCAN", "program": "dft", "energy_above_hull_meV_per_atom": 31, "band_gap_eV": 0.0, "band_gap_with_spin_orbit_eV": 0.0, "magnetic_order": "ferrimagnetic"}, "notes_on_the_results": {"notes": ["Both edges belong to the majority spin.", "HSE06 can hold up moments and open a false gap in a compound of a 4d or 5d metal that is really a metal, as many ruthenates and molybdates are.", "The structure was relaxed as a metal's, since r²SCAN leaves it no gap.", "The remaining notes are on the crystal's structure and ground state.", "The ground state's moments on plutonium are the spins alone, without the orbital moments that spin–orbit coupling brings. The real moments on plutonium, and their order, may be quite different, or they may vanish."]}, "run_times": {"this_property": ["HSE06 single point with band energies, 2 runs (20 atoms, 60 k-points, bands at 9 k-points, spin-polarised): 16 to 25 min each on 16 vCPUs (Intel Xeon).", "PBEsol+U single point, 2 runs (20 atoms, 8 k-points, spin-polarised): 22 to 29 s each on 4 vCPUs (Intel Xeon).", "PBEsol+U search for the lowest filling of the orbitals (20 atoms, 8 k-points, spin-polarised, light settings): 3.9 min on 4 vCPUs (Intel Xeon).", "Together these used 11 vCPU-hours."]}}